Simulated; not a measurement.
{"formula": "Ba2ScPuO6", "space_group": "Fm-3m", "property": "band gap", "method": {"name": "HSE06, without phonons or spin–orbit coupling", "program": "dft", "known_error": "We have no test on such magnets, and in our tests on four magnetic dioxides of actinides HSE06 missed the measured gap by 0.3 eV on average."}, "notes": ["Spin–orbit coupling, which is left out, splits a partly filled f shell, and may change this gap markedly.", "The remaining notes are on the crystal's structure and ground state.", "A partly filled 5f shell has several states in r²SCAN, and a calculation can end in one that is up to 0.1 eV per atom above the lowest, with another gap and another ranking of the magnetic orders.", "r²SCAN puts the filled 5f levels of plutonium too high and the empty ones too low, so the real gap may be much wider than r²SCAN's, as it was by 1.5 to 2 eV in our tests of three dioxides.", "r²SCAN can choose the wrong magnetic order, or give one to a crystal that really has none."], "caution": "The crystal's structure or ground state is in some doubt; see the notes after the results.", "structure": {"cell": {"a": 8.469}, "sites": [["Ba", "8c", 0.25, 0.25, 0.25], ["Sc", "4a", 0, 0, 0], ["Pu", "4b", 0.5, 0.5, 0.5], ["O", "24e", 0.2487, 0, 0]], "relaxed_in": "r²SCAN", "starting_structure": "a calculated one from the Alexandria database"}, "values": {"band_gap_eV": 2.7, "gap_type": "direct", "valence_top_at": "L", "conduction_bottom_at": "L", "least_direct_gap_eV": 2.7, "band_gap_with_spin_orbit_eV": null}, "ground_state": {"method": "r²SCAN", "program": "dft", "energy_above_hull_meV_per_atom": 0, "band_gap_eV": 0.9, "band_gap_with_spin_orbit_eV": 0.84, "magnetic_order": "ferromagnetic", "kind_of_order_is_decided_in_this_method": false}, "notes_on_the_results": {"notes": ["Both edges belong to the majority spin.", "HSE06 with spin–orbit coupling isn't set up here for magnets. The change that the coupling makes in r²SCAN would leave a gap of 2.64 eV, but what it does to this partly filled shell there needn't hold in HSE06.", "The remaining notes are on the crystal's structure and ground state.", "The ground state's moments on plutonium are the spins alone, without the orbital moments that spin–orbit coupling brings. The real moments on plutonium, and their order, may be quite different, or they may vanish.", "The magnetic order is undecided, since the lowest states are too close to rank with confidence."]}, "run_times": {"this_property": ["HSE06 single point, 2 runs (10 atoms, 4×4×4 k-mesh, spin-polarised): 83 s to 3.0 min each on 16 vCPUs.", "PBEsol+U single point, 2 runs (10 atoms, 16 k-points, spin-polarised): 8 to 10 s each on 4 vCPUs (Intel Xeon).", "PBEsol+U search for the lowest filling of the orbitals (10 atoms, 16 k-points, spin-polarised, light settings): 2.0 min on 4 vCPUs (Intel Xeon).", "Together these used 78 vCPU-minutes."]}}